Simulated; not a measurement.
{"formula": "RbBe2P3O10", "space_group": "C2/c", "property": "point defect", "of": {"defect": "Cl on O's site", "site": ["O", "8f", 0.1707, 0.0675, 0.8625]}, "method": {"name": "HSE06 supercell at one k-point, with the atoms held where r²SCAN left them after a search in PBEsol, and corrected for its size", "program": "VASP 6.6.1, with our DFT code for the band gap and the permittivities, and pydefect 0.10.1 for the correction"}, "notes": ["The remaining notes are on the crystal's structure and ground state.", "The gap in r²SCAN is typically 20 to 30% too narrow, by our tests."], "caution": "Some of these results are doubtful; see the notes after them.", "structure": {"cell": {"a": 12.213, "b": 8.715, "c": 8.956, "beta": 117.4}, "sites": [["Rb", "4e", 0, 0.2001, 0.25], ["Be", "8f", 0.2438, 0.0438, 0.0623], ["P", "4e", 0, 0.6188, 0.25], ["P", "8f", 0.1828, 0.1849, 0.7467], ["O", "8f", 0.0486, 0.2709, 0.6523], ["O", "8f", 0.106, 0.4727, 0.8763], ["O", "8f", 0.1707, 0.0675, 0.8625], ["O", "8f", 0.1955, 0.115, 0.6018], ["O", "8f", 0.2246, 0.1893, 0.1629]], "relaxed_in": "r²SCAN", "starting_structure": "a measured one from the Crystallography Open Database"}, "values": {"host_band_gap_eV": 7.6, "stable_charges": [1, -1], "transition_levels": [{"charges": "+1/-1", "above_valence_band_eV": 4.79, "below_conduction_band_eV": 2.81}]}, "ground_state": {"method": "r²SCAN", "program": "our DFT code", "energy_above_hull_meV_per_atom": 0, "magnetic_order": "none"}, "notes_on_the_results": {"notes": ["Charges from +1 to −1 were calculated, in a supercell of 128 atoms whose images lie 12.2 Å apart. There, at one mean-value k-point, away from Γ, VASP relaxed 14 defect structures with PBEsol, and then, with r²SCAN, the best at each charge that the defect held. A relaxation stops, often at its first step in the second functional, once it is predicted to gain under 4 meV more in the first or 8 meV in the second, and that gain is counted. One that runs out of steps may have up to 50 meV left. The size correction (after Kumagai and Oba) uses a static permittivity of 4.7 to 6.1 by axis. Of three sites it is on the one that is lowest at a charge of +1, by 0.12 and 0.68 eV in PBEsol. Its other charges were started only there, and on another site its levels may differ. Of the five sites that O has, only three were calculated.", "VASP then ran HSE06 on three of the defect's structures and on the perfect cell, with the atoms held. Those are the states that were stable in r²SCAN or might become so, and the hybrid hasn't tested any other charge. The valence-band top is the perfect cell's highest level, moved by r²SCAN's step from its k-point to the true top, and the gap of 7.6 eV is HSE06's by our DFT code.", "As the Fermi level rises through the gap, the defect's charge goes from +1 to −1. (+1/−1) lies 4.79 eV above the valence-band top and 2.81 eV below the conduction-band bottom. It takes more than one electron at once (negative U), and there the charge 0 lies 0.37 eV higher.", "Counting from the valence-band top, the study from r²SCAN's energies, in the same gap, has (+1/−1) at 4.70 eV.", "At a charge of +1, it has 1 P at 2.03 Å and 1 Be at 2.23 Å, where O had 1 P at 1.51 Å and 1 Be at 1.60 Å, and lies 0.4 Å off the site. At a charge of −1, it has 1 Be at 2.04 Å, where O had 1 P at 1.51 Å and 1 Be at 1.60 Å (of which 1 P is now 2.72 Å away), and lies 2.2 Å off the site, and one O atom has moved 1.3 Å away from the defect's site.", "At a charge of −1 it has moved so far that it is really an interstitial beside a vacancy. Only the nearest neighbours are listed, so longer bonds may be left out.", "HSE06 often makes so wide a gap too narrow, by a few tenths of an eV or, in the widest, by over 2 eV, so levels may lie further from one edge or both than is given, and one just inside the true gap may be missed."], "on_the_method": {"known_error": "Twenty donors' levels were 0.13 eV from measured ones on average, but the eight deeper than 0.1 eV were 0.3 off and the worst 1.2."}}, "run_times": {"this_property": ["Our DFT code, r²SCAN single point (32 atoms, 3×3×3 k-mesh): 12 s on 4 vCPUs (AMD EPYC).", "Our DFT code, HSE06 single point with band energies (32 atoms, 16 k-points, bands at 1 k-point): 68 s on 16 vCPUs (AMD EPYC).", "Our DFT code, r²SCAN single point with band energies (32 atoms, 48 k-points, bands at 4 k-points): 10 s on 16 vCPUs (AMD EPYC).", "Our DFT code, r²SCAN DFPT Γ-point phonons, permittivity and Born charges with their ground state (32 atoms, 3×3×3 k-mesh, further k-points of its own for the field's response): 52 s on 16 vCPUs (AMD EPYC).", "pydefect, finite-size charge corrections, 15 runs: 2 to 7 s each on 4 vCPUs, summing to 56 s.", "Its runs, timed or not, include those on the perfect crystal, and the semilocal search for the defect's structures."]}}